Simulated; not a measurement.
{"property": "core-level binding energies and their shifts (XPS)", "surface": "bare β-Si₃N₄(10-10)", "species": "SiH2Cl2 (dichlorosilane), adsorbed whole. 1 of its Cl is bonded to 1 Si of the surface. Within the slab 2 Si–N bonds opened and 1 Si–N bond formed.", "structure_from": "r²SCAN+rVV10 in our DFT code relaxed it, after a search with a learned potential. It's the lowest structure found in which the adsorbate stays whole, but the search also met a lower product of a reaction. In that functional it lies at -0.91 eV from the clean slab and the free adsorbate.", "series": ["Core levels after adsorption of the chlorosilanes on bare β-Si₃N₄(10-10), changing the number of Cl"], "slab": "The slab was cut from the bulk crystal, with six planes of Si. Its lowest layers are held at the bulk's places, and their cut bonds are capped with H. Its top was annealed with the learned potential PET-MAD-S 1.6, and r²SCAN+rVV10 then chose among several forms. Here its cell has 37 Si, 48 N, 14 H and 2 Cl in all, on 1.32 nm², which makes 0.76 of the added species per nm². This is the cleaved face, on which half of the threefold Si atoms have sunk towards a fourth N. It has states in the gap.", "definition": "A binding energy is the energy that takes one electron out of that atom's core shell, with the other electrons relaxed and the nuclei held, as in the main line of an X-ray photoelectron spectrum (XPS). It counts from the clean face's vacuum level, with the substrate's own lines held where they are on the clean face, as spectra are aligned in practice. A measured spectrum counts from the sample's Fermi level, and so lies several eV lower, so it's the distances between the lines here, the substrate's included, that compare with one. A shift is this line less the other, so that a positive one is a higher binding energy. Its initial-state part is the change in the depth of the shell's Kohn–Sham level without a hole, and its final-state part is the rest, which is negative where the hole is better screened. Satellites, multiplets and vibrations are left out.", "method": "Plane-wave PAW DFT in VASP 6.6.1, in r²SCAN, HSE06 and PBEsol, all on that one structure, with a cutoff of 450 eV, real-space projectors, Gaussian smearing of 0.05 eV, the Γ point, and the Coulomb kernel cut off across the vacuum. The PAW files are Si_GW, N_GW, H and Cl_GW. Each energy is the difference of two self-consistent total energies, with and without the hole (ΔSCF). The hole is spherical and has no spin, and the rest of the core is frozen. The runs have no spin. The electron leaves the slab. Our own classical correction turns the thin slab, with a hole in every cell, into a thick solid with one hole. It treats the hole as a charge in a layered dielectric (after Komsa and Pasquarello, Phys. Rev. Lett. 110, 095505, 2013), whose permittivity is the slab's own answer to a field in r²SCAN. With a hole the bands' fillings are held, with few or no empty bands, so VASP's warnings of too few bands and of their order are expected. The energy is minimised until a step gains under 3 meV, or for at most 16 steps (twice, if those still gain over 30), in PBEsol from the ground state's orbitals, and then in each other functional from the last one's. That aims at the state which grows out of the ground state, though where the hole pulls an empty level down, electrons can drift into it. Charges are Bader's, from critic2, and count the hole's own. They're only a rough guide to a shift, since a hole makes its atom's basin swell, and the border between two atoms of one element moves easily. So a species' gain of Bader electrons overstates what the hole draws from the slab, most of all where its atom is bonded to the surface. A bond here is a distance within about 0.4 Å of the sum of two covalent radii.", "scale": "The calculation gives only differences, so each functional is made to match one measured line of each element, which no shift depends on: Si 2p3/2 at 107.1 eV in SiH4 gas (our estimate from the 107.3 eV that Ozaki et al., 2016 give for Si 2p, which we take for the doublet's centre); Cl 2p3/2 at 207.39 eV in HCl gas (as given by Beach, 1985); N 1s at 405.52 eV in NH3 gas (as given by Jana and Herbert, 2023).", "known_errors": "Our lab check was on OH, water and small molecules on oxides, half of them on TiO₂. r²SCAN missed 14 measured shifts between two lines of one element in one sample by 0.30 eV on average, or 11% of their mean size (HSE06 by 0.31 eV and PBEsol by 0.29 eV), and by 1.1 at most, and had the right sign in 14 of the 14 of 0.2 eV or more. It missed 4 distances between lines of unlike elements by 0.34 eV on average, or 0.16% (HSE06 by 0.26 eV and PBEsol by 0.53 eV), and by 0.5 at most. That met our own marks. It had no case like this one, with such a species on this sort of substrate, so these values' errors may be larger. On the molecules by which we chose the PAW files, r²SCAN's shifts differed on average from those of all-electron PySCF, whose whole core relaxes, by 0.18 eV for Si (7%; 6 molecules; 0.11 eV in the final-state part alone), 0.09 eV for Cl (3%; 7 molecules; 0.03 eV in the final-state part alone) and 0.04 eV for N (1%; 8 molecules; 0.02 eV in the final-state part alone). In tests on a few insulators and semiconductors, a line moved by 0.03 eV on average and 0.16 at most with the holes twice as far apart, at the same coverage (21 holes, in PBEsol); by 0.03 eV on average and 0.10 at most with a thicker slab (9 holes, in PBEsol); by 0.01 eV on average and 0.08 at most with a finer k-mesh (15 holes, in PBEsol); by 0.03 eV on average and 0.13 at most with a cutoff of 600 eV and exact projectors (9 holes, in r²SCAN). Between our thin slabs of one compound, the distance of the substrate's own lines from each other varies by up to about 0.4 eV (0.7 in SrTiO₃). No shift of a surface species from a free molecule was checked against measurements, and such a one also has the error of the face's vacuum level. The lines are for this coverage, and include the field of the species in the other cells. In three PBEsol tests outside metals, a quarter of the coverage moved a line by 0.14 to 0.37 eV, or 14 to 27% of the species' change to the vacuum level. A line also depends on its structure: bonds 0.02 Å shorter moved one molecule's Hf 4f by 0.22 eV.", "not_calculated": "The lines of 1 further sort of atom in or beside the species.", "substrate": {"about": "Its own lines are of a hole on one atom near the clean slab's middle, which is only 2 Å under its outermost atoms, moved by their initial-state shifts to the mean of that element's atoms there.", "binding_energy_eV": {"Si 2p3/2": {"r²SCAN": 107.39, "HSE06": 107.44, "PBEsol": 107.27}, "N 1s": {"r²SCAN": 403.51, "HSE06": 403.59, "PBEsol": 403.66}}, "standard_deviation_of_those_atoms'_levels_in_r²SCAN_eV": {"Si": 0.34, "N": 0.62}, "electronic_permittivity_in_the_slab's_middle_in_r²SCAN": 4.0, "change_of_the_vacuum_level_from_the_clean_face's_in_r²SCAN_eV": -1.0}, "lines": [{"line": "Si 2p3/2", "atom": "Si1", "which_is": "Si in SiH2Cl2, bonded to 2 H and 2 Cl", "atoms_like_it_with_itself": 1, "bond_lengths_ang": {"H": [1.47, 1.47], "Cl": [2.01, 2.19]}, "height_over_the_clean_face's_outermost_heavy_atom_ang": 2.9, "rerun": "So r²SCAN and HSE06 were run again from r²SCAN's own ground state, which stops sooner, with less of that transfer, and those are the values here. Where a transfer is real, the first value may be the better one. PBEsol's correction for the images takes the new dipole too. At first r²SCAN gave 108.80 eV.", "doubt": "Its energy was slow to settle, probably as electrons drifted into a level that the hole pulls down. So every functional's value may include some or all of that transfer, and a measured line may be split, or lie higher. ", "binding_energy_eV": {"r²SCAN": 108.96, "HSE06": 109.06, "PBEsol": 108.75}, "shifts": [{"from": "the substrate's own line", "eV": {"r²SCAN": 1.57, "HSE06": 1.63, "PBEsol": 1.48}, "initial-state_part_in_r²SCAN_eV": 1.22, "final-state_part_in_r²SCAN_eV": 0.35}, {"from": "free SiH2Cl2's Si bonded to 2 H and 2 Cl", "eV": {"r²SCAN": 0.11, "HSE06": 0.18, "PBEsol": 0.01}, "initial-state_part_in_r²SCAN_eV": 1.41, "final-state_part_in_r²SCAN_eV": -1.3}], "in_r²SCAN": {"bader_charge_without_and_with_the_hole_e": [2.66, 1.8], "species'_gain_of_bader_electrons_with_the_hole": 0.22, "correction_for_the_hole's_images_already_included_eV": 2.36}}, {"line": "Cl 2p3/2", "atom": "Cl2", "which_is": "Cl in SiH2Cl2, bonded to Si, and to Si of the surface", "atoms_like_it_with_itself": 1, "bond_lengths_ang": {"Si": [2.19], "surface Si": [2.33]}, "height_over_the_clean_face's_outermost_heavy_atom_ang": 2.5, "binding_energy_eV": {"r²SCAN": 207.33, "HSE06": 207.34, "PBEsol": 207.2}, "shifts": [{"from": "free SiH2Cl2's Cl bonded to Si", "eV": {"r²SCAN": 0.87, "HSE06": 0.9, "PBEsol": 0.74}, "initial-state_part_in_r²SCAN_eV": 2.54, "final-state_part_in_r²SCAN_eV": -1.67}], "in_r²SCAN": {"bader_charge_without_and_with_the_hole_e": [-0.75, -0.04], "species'_gain_of_bader_electrons_with_the_hole": 0.18, "correction_for_the_hole's_images_already_included_eV": 2.29}}, {"line": "Cl 2p3/2", "atom": "Cl3", "which_is": "Cl in SiH2Cl2, bonded to Si", "atoms_like_it_with_itself": 1, "bond_lengths_ang": {"Si": [2.01]}, "height_over_the_clean_face's_outermost_heavy_atom_ang": 3.0, "binding_energy_eV": {"r²SCAN": 206.58, "HSE06": 206.58, "PBEsol": 206.5}, "shifts": [{"from": "free SiH2Cl2's Cl bonded to Si", "eV": {"r²SCAN": 0.13, "HSE06": 0.14, "PBEsol": 0.04}, "initial-state_part_in_r²SCAN_eV": 1.29, "final-state_part_in_r²SCAN_eV": -1.16}], "in_r²SCAN": {"bader_charge_without_and_with_the_hole_e": [-0.72, 0.03], "species'_gain_of_bader_electrons_with_the_hole": 0.14, "correction_for_the_hole's_images_already_included_eV": 2.42}}, {"line": "Si 2p3/2", "atom": "Si4", "which_is": "surface Si bonded to 3 N, and to Cl of the species", "atoms_like_it_with_itself": 1, "bond_lengths_ang": {"N": [1.65, 1.67, 1.69], "species Cl": [2.33]}, "height_over_the_clean_face's_outermost_heavy_atom_ang": 0.2, "binding_energy_eV": {"r²SCAN": 108.46, "HSE06": 108.59, "PBEsol": 108.28}, "shifts": [{"from": "the substrate's own line", "eV": {"r²SCAN": 1.07, "HSE06": 1.15, "PBEsol": 1.01}, "initial-state_part_in_r²SCAN_eV": 1.06, "final-state_part_in_r²SCAN_eV": 0.01}], "in_r²SCAN": {"bader_charge_without_and_with_the_hole_e": [3.02, 2.87], "correction_for_the_hole's_images_already_included_eV": 2.01}}, {"line": "N 1s", "atom": "N5", "which_is": "surface N bonded to 4 Si", "atoms_like_it_with_itself": 1, "bond_lengths_ang": {"Si": [1.84, 1.85, 1.86, 2.09]}, "height_over_the_clean_face's_outermost_heavy_atom_ang": -1.9, "binding_energy_eV": {"r²SCAN": 404.12, "HSE06": 404.22, "PBEsol": 404.22}, "shifts": [{"from": "the substrate's own line", "eV": {"r²SCAN": 0.61, "HSE06": 0.63, "PBEsol": 0.56}, "initial-state_part_in_r²SCAN_eV": 1.05, "final-state_part_in_r²SCAN_eV": -0.44}], "in_r²SCAN": {"bader_charge_without_and_with_the_hole_e": [-2.29, -1.75], "correction_for_the_hole's_images_already_included_eV": 1.88}}, {"line": "N 1s", "atom": "N6", "which_is": "surface N bonded to 3 Si", "atoms_like_it_with_itself": 2, "bond_lengths_ang": {"Si": [1.73, 1.75, 1.75]}, "height_over_the_clean_face's_outermost_heavy_atom_ang": -2.0, "binding_energy_eV": {"r²SCAN": 403.06, "HSE06": 403.12, "PBEsol": 403.19}, "shifts": [{"from": "the substrate's own line", "eV": {"r²SCAN": -0.46, "HSE06": -0.47, "PBEsol": -0.47}, "initial-state_part_in_r²SCAN_eV": -0.37, "final-state_part_in_r²SCAN_eV": -0.09}], "in_r²SCAN": {"bader_charge_without_and_with_the_hole_e": [-2.32, -1.74], "range_of_the_like_atoms'_initial-state_shifts_from_this_one_eV": [0.0, 0.32], "correction_for_the_hole's_images_already_included_eV": 1.87}}, {"line": "Si 2p3/2", "atom": "Si7", "which_is": "surface Si bonded to 4 N", "atoms_like_it_with_itself": 1, "bond_lengths_ang": {"N": [1.68, 1.69, 1.7, 2.09]}, "height_over_the_clean_face's_outermost_heavy_atom_ang": -0.6, "binding_energy_eV": {"r²SCAN": 108.36, "HSE06": 108.5, "PBEsol": 108.19}, "shifts": [{"from": "the substrate's own line", "eV": {"r²SCAN": 0.97, "HSE06": 1.06, "PBEsol": 0.92}, "initial-state_part_in_r²SCAN_eV": 1.08, "final-state_part_in_r²SCAN_eV": -0.11}], "in_r²SCAN": {"bader_charge_without_and_with_the_hole_e": [2.99, 2.78], "correction_for_the_hole's_images_already_included_eV": 1.93}}], "agreement_of_the_functionals": {"shifts_whose_sign_they_agree_on": 6, "shifts_whose_sign_they_disagree_on": 0, "other_shifts_within_0.1_eV_of_zero_in_one_or_more": 2, "their_mean_span": "0.12 eV, or 16% of the shifts' mean size"}, "clean_face's_top_atoms'_binding_energies_in_r²SCAN_eV": ["N bonded to 2 Si, 0.0 Å deep: 400.91", "Si bonded to 3 N, 0.1 Å deep: 108.28", "N bonded to 3 Si, 0.4 Å deep: 403.96", "Si bonded to 4 N, 0.7 Å deep: 106.92", "Si bonded to 4 N, 0.6 Å deep: 108.38", "N bonded to 4 Si, 1.9 Å deep: 404.13"], "structure": {"about": "In Å, with z along the outward normal. The atoms with lines are numbered, and the rest of the species and the slab's nearest atoms follow.", "cell_ang": [[11.558, 0.0, 0.0], [-1.572, 11.451, 0.0], [0.0, 0.0, 21.0]], "atoms": ["Si1 0.00 0.00 0.00", "Cl2 -1.04 -1.89 -0.38", "Cl3 -1.42 1.43 0.07", "Si4 -0.92 -1.87 -2.71", "N5 2.48 -2.38 -4.82", "N6 0.49 -0.24 -4.94", "Si7 1.40 -3.58 -3.48", "H 0.51 -0.27 1.35", "H 0.97 0.12 -1.10", "N -1.97 -3.04 -3.22", "N 0.71 -2.14 -2.95", "N 0.31 -4.85 -3.41", "N -1.46 -0.29 -2.96", "N 2.94 -4.08 -2.94", "Si 0.33 -0.40 -6.66", "Si 1.68 -0.98 -3.89", "Si -0.45 0.86 -3.95", "Si 2.52 -2.31 -6.66", "Si 3.97 -2.95 -3.88", "N 2.59 -0.07 -2.91", "N 0.34 1.80 -2.90", "N 1.38 0.80 -7.33", "N 3.07 -3.89 -7.11", "N 0.88 -1.98 -7.11", "N -1.31 -0.07 -7.11", "N -1.73 1.61 -4.91", "N 4.83 -4.10 -4.91", "Si -3.07 0.09 -3.08", "Si 3.47 -5.63 -3.06", "N 4.73 -1.92 -2.91", "Si -1.45 -4.67 -3.63", "N 3.57 -1.11 -7.33", "Si -3.68 -2.81 -3.59"]}, "run_times": ["the ground state of a slab in VASP, in PBEsol and then r²SCAN and then HSE06, with its answer to a field (101 atoms): 743 s on 16 vCPUs (AMD EPYC).", "a core hole of a slab in VASP, in PBEsol and then r²SCAN and then HSE06, 7 runs (101 atoms): 332 to 794 s each on 16 vCPUs (AMD EPYC, Intel Xeon).", "a core hole of a slab in VASP, in r²SCAN and then HSE06 (101 atoms): 391 s on 16 vCPUs (Intel Xeon)."]}